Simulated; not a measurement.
{"formula": "Nb3SBr7", "space_group": "P3m1", "property": "band gap", "method": {"name": "HSE06, without phonons or spin–orbit coupling, but for the values that name the coupling", "program": "dft", "known_error": "We have no test on such crystals, and in our tests on other compounds of early transition metals HSE06 was usually wider than the measured gap, mostly an edge of absorption, by 0.4 to 1.0 eV."}, "values": {"band_gap_eV": 1.6, "gap_type": "direct", "valence_top_at": "M", "conduction_bottom_at": "M", "least_direct_gap_eV": 1.6, "band_gap_with_spin_orbit_eV": 1.6}, "structure": {"cell": {"a": 7.114, "c": 6.32}, "sites": [["Nb", "3d", 0.1347, 0.8653, 0], ["S", "1a", 0, 0, 0.2729], ["Br", "1b", "1/3", "2/3", 0.7775], ["Br", "3d", 0.5017, 0.4983, 0.2283], ["Br", "3d", 0.8308, 0.1692, 0.7324]], "relaxed_in": "r²SCAN+rVV10", "starting_structure": "a calculated one from the Materials Project"}, "ground_state": {"method": "r²SCAN+rVV10", "program": "dft", "energy_above_hull_meV_per_atom": 0, "band_gap_eV": 0.95, "magnetic_order": "none"}, "notes_on_the_results": {"notes": ["Spin–orbit coupling doesn't change the gap in r²SCAN on this structure, and so is taken not to change HSE06's."]}, "run_times": {"this_property": ["HSE06 single point with band energies (11 atoms, 80 k-points, bands at 5 k-points): 41 s on 16 vCPUs (AMD EPYC).", "r²SCAN single point, 2 runs (11 atoms): 9 s (48 k-points) and 15 s (162 k-points) on 4 vCPUs (AMD EPYC).", "r²SCAN single point with band energies (11 atoms, 5×5×5 k-mesh, bands at 75 k-points): 10 s on 16 vCPUs (AMD EPYC).", "r²SCAN single point with band energies (11 atoms, 5×5×5 k-mesh, bands at 29 k-points): 16 s on 4 vCPUs (AMD EPYC).", "r²SCAN+SOC single point with band energies (11 atoms, 80 k-points, with a search for the band edges over many further k-points): 29 s on 16 vCPUs (AMD EPYC).", "Together these used 24 vCPU-minutes.", "Of these, the runs added for a study of the band edges with spin–orbit coupling (methods run: r²SCAN, r²SCAN+SOC) used 13 vCPU-minutes.", "A calculation may also rest on runs that weren't added for it."]}}